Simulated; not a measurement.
{"formula": "Bi2CdPtO6", "space_group": "R3", "property": "orbital make-up of the electronic states", "method": {"name": "r²SCAN, with Löwdin's projections of the states", "program": "our DFT code", "known_error": "In our tests on 61 crystals, our DFT code and VASP agreed within 0.05 eV on a centre and 1 point on a share nine times in ten, but another choice of orbitals often changes a share by 10 to 60% of itself, and typically moves a centre by 0.1 eV, or by 0.3 for an early metal's d and 0.7 for a metal's p."}, "notes": ["Our DFT code projects the states on free atoms' orbitals, made orthogonal by Löwdin's method, and our own script averages over energy, so counts and shares are approximate.", "A shell's centre is the mean energy of the middle 80% of its filled states, over all its element's atoms, and its marks are the means around their 10% and 90% points. Its count includes its share of the bonds, so a formally empty shell has one too.", "What a shell has below the lowest energy that is counted, as in the 2s bands of N, O and F, is left out, so its count can be short.", "In our tests against measurement (in arXiv:1505.05245 and arXiv:2007.11150), r²SCAN put the d states of Zn and Cd 1.6 to 3.2 eV too high.", "Energies are from the valence-band top, and states are counted down to −12 eV, or −17 for Bi 6s and Cd 4d. A shell may have gaps between its marks, so its centre is a mean and needn't be a level. Weight in a distant band can pull a mark far out, and the centre too.", "The shares of the highest filled and the lowest empty state are means over any states that are degenerate with them. Those within 0.3 eV can differ, since a flatter band nearby can outweigh that state.", "The rest of the states lies in shells that aren't named, such as most elements' outer s, or in no orbital, as between the atoms. Most metals' empty p shells aren't projected on, so their neighbours' counts and shares take in part of that weight.", "These states are calculated without spin–orbit coupling, which would split Bi 6p and Pt 5d.", "The remaining notes are on the crystal's structure and ground state.", "The gap of an oxide of Zn, Cd, In or tetravalent Sn in r²SCAN is often half the real one."], "values": {"filled_shells": {"Bi 6s": {"electrons_per_atom": 1.8, "centre_eV": -9.16, "lower_mark_eV": -10.7, "upper_mark_eV": -2.0}, "Bi 6p": {"electrons_per_atom": 1.4, "centre_eV": -4.1, "lower_mark_eV": -6.6, "upper_mark_eV": -1.3}, "Cd 4d": {"electrons_per_atom": 9.9, "centre_eV": -7.56, "lower_mark_eV": -8.0, "upper_mark_eV": -5.2}, "Pt 5d": {"electrons_per_atom": 7.6, "centre_eV": -3.8, "lower_mark_eV": -6.6, "upper_mark_eV": -0.6}, "O 2p": {"electrons_per_atom": 5.0, "centre_eV": -3.51, "lower_mark_eV": -6.8, "upper_mark_eV": -1.1}}, "shares_within_0.3_eV_of_the_valence_band_top_percent": {"O 2p": 59, "Pt 5d": 27, "Bi 6s": 7, "Bi 6p": 4, "Cd 4d": 1, "the rest": 2}, "shares_within_0.3_eV_of_the_conduction_band_bottom_percent": {"Pt 5d": 34, "O 2p": 23, "Bi 6p": 19, "Bi 6s": 1, "the rest": 23}, "shares_of_the_highest_filled_state_percent": {"O 2p": 60, "Pt 5d": 26, "Bi 6s": 8, "Bi 6p": 3, "Cd 4d": 1, "the rest": 3}, "shares_of_the_lowest_empty_state_percent": {"Pt 5d": 34, "O 2p": 22, "Bi 6p": 20, "the rest": 25}}, "structure": {"cell": {"a": 5.821, "c": 14.244}, "sites": [["Bi", "3a", 0, 0, 0], ["Bi", "3a", 0, 0, 0.4906], ["Cd", "3a", 0, 0, 0.2251], ["Pt", "3a", 0, 0, 0.7058], ["O", "9b", 0.0785, 0.3423, 0.776], ["O", "9b", 0.0939, 0.7073, 0.2821]], "relaxed_in": "r²SCAN", "starting_structure": "a calculated one from the Alexandria database"}, "ground_state": {"method": "r²SCAN", "program": "our DFT code", "energy_above_hull_meV_per_atom": 60, "magnetic_order": "none"}, "run_times": {"this_property": ["Our DFT code, r²SCAN single point with density of states (10 atoms, 6×6×6 k-mesh, 12×12×12 k-mesh for the density of states): 13 s on 16 vCPUs (AMD EPYC)."]}}